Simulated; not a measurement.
{"material": "NiGa with Fe on 3 of 10 Ni sites and Bi on 2 of 10 Ga sites", "family": "alloyed compounds of solder joints and wire bonds", "design": {"compound": "NiGa", "pad_additive": "Fe", "pad_percent": 30, "solder_additive": "Bi", "solder_percent": 20}, "formula": "Ni7Fe3Ga8Bi2", "started_from": "a measured structure of the plain compound (Guérin and Guivarc’h, Journal of Applied Physics 66, 2122, 1989; Crystallography Open Database 1523760)", "space_group_of_that_start": "Pm-3m", "method": "r²SCAN, at 0 K, with the cell and atoms relaxed and without spin–orbit coupling", "check_against_measurements": {"summary": "For plain compounds the change of volume passed its check against diffraction, where differences between two missed by 1.6 percentage points (root mean square, 106 crystals), or 2.1 for those of Fe and Co (19). So did an additive's effect on it in alloys without Fe or Co, missing by 0.8 in 10 series. The heat was compared with calorimetry on 52 crystals, and on 11 additions, whose effects it missed by 3.7 kJ for each mole of atoms, against a bar of 2.5, and the energy above rivals is unchecked.", "properties": {"change of volume": {"bar": "missed, with an error in an additive's effect of 1.01 percentage points in alloys with Fe or Co, the only ones that missed, against a bar of 1 and 1.7 for predicting no change", "least_change_taken_as_resolved": "2.2 percentage points"}, "heat of reaction": {"bar": "missed, with an error in a change of 11 kJ for each mole of atoms, against a bar of 8 and 27 for predicting no change", "least_change_taken_as_resolved": "11.1 kJ/mol of atoms"}}}, "warnings": "The compound is in the lowest of the ordered structures that were tried, which isn't always the one that is known, and it may form only when hot or under pressure. Most measured compounds of Cu, Ni, Fe and Co give out more heat than is calculated, so a positive heat needn't mean that one doesn't form. The rivals are the elements and a list of binary compounds, calculated in the same way, with no solid solutions or ternary compounds. Phonons aren't tested.", "volume_change_on_forming_from_the_solid_elements_percent": -13.91, "heat_of_formation_kJ_per_mole_of_atoms": -6.45, "energy_above_its_rivals_kJ_per_mole_of_atoms": 23.17, "rivals_lowest_mixture_by_shares_of_the_atoms": {"Fe": 0.15, "Bi": 0.1, "Ni13Ga9": 0.262, "Ni2Ga3": 0.488}, "largest_move_of_an_atom_on_relaxing_angstrom": 1.19, "largest_strain_of_the_cells_shape_percent": 21.2, "passes_the_test_of_stability": false, "test_of_stability": "On relaxing, no atom moves by over 0.6 Å and the cell's shape strains by at most 12%. The crystal also lies at most 5 kJ for each mole of atoms above its rivals, or, if the compound without additives already lies above its own rivals, at most 5 kJ more than that.", "volume_cubic_angstrom_per_atom": 14.47, "density_g_per_cm3": 8.917, "structure_before_relaxing": {"cell_angstrom": [[6.7644, 0.0, 0.0], [-2.7058, 6.1997, 0.0], [-1.3529, -0.5904, 6.6014]], "symbols": ["Fe", "Bi", "Ni", "Ga", "Ni", "Ga", "Ni", "Ga", "Fe", "Ga", "Ni", "Ga", "Ni", "Bi", "Ni", "Ga", "Fe", "Ga", "Ni", "Ga"], "fractional_positions": [[0.0, 0.0, 0.0], [0.75, 0.2, 0.85], [0.0, 0.2, 0.6], [0.75, 0.4, 0.45], [0.5, 0.0, 0.5], [0.25, 0.2, 0.35], [0.0, 0.4, 0.2], [0.75, 0.6, 0.05], [0.5, 0.2, 0.1], [0.25, 0.4, 0.95], [0.0, 0.6, 0.8], [0.75, 0.8, 0.65], [0.5, 0.4, 0.7], [0.25, 0.6, 0.55], [-0.0, 0.8, 0.4], [0.75, 0.0, 0.25], [0.5, 0.6, 0.3], [0.25, 0.8, 0.15], [0.5, 0.8, 0.9], [0.25, 0.0, 0.75]]}, "structure_after_relaxing": {"cell_angstrom": [[6.3346, -0.203, -0.0774], [-2.7314, 5.7198, 0.0065], [-1.4195, -0.5629, 8.1317]], "symbols": ["Fe", "Bi", "Ni", "Ga", "Ni", "Ga", "Ni", "Ga", "Fe", "Ga", "Ni", "Ga", "Ni", "Bi", "Ni", "Ga", "Fe", "Ga", "Ni", "Ga"], "fractional_positions": [[0.02331, 0.00101, 0.03074], [0.73669, 0.21837, 0.7677], [-0.05945, 0.11894, 0.5389], [0.75838, 0.39631, 0.36901], [0.47921, 0.01225, 0.42644], [0.24703, 0.25374, 0.30288], [-0.07743, 0.32374, 0.09505], [0.75631, 0.59352, 0.08196], [0.45395, 0.14015, 0.0811], [0.29367, 0.43341, 0.98764], [0.1044, 0.68672, 0.90038], [0.75088, 0.72622, 0.74678], [0.4183, 0.33216, 0.58533], [0.21951, 0.62346, 0.60849], [0.01829, 0.82867, 0.36011], [0.75161, -0.0067, 0.24944], [0.5982, 0.68214, 0.43709], [0.25087, 0.72938, 0.19574], [0.56932, 0.84514, 0.96499], [0.20693, 0.06132, 0.77023]]}, "additives_sites": "One ordered arrangement, the lowest that the learned potential PET-MAD found on relaxing candidates. It also gave the starting volume.", "moments_from_a_parallel_start_bohr_magnetons": [2.61, 0.01, 0.09, -0.02, 0.24, -0.03, 0.12, -0.03, 2.67, -0.02, 0.05, -0.03, 0.2, -0.01, 0.15, -0.02, 2.85, -0.02, 0.13, -0.02], "run_times": ["search of arrangements with the learned potential PET-MAD (20 atoms): 73 s on 16 vCPUs (Intel Xeon).", "r²SCAN relaxation of the cell, 2 runs (20 atoms): 3,068 to 5,175 s each on 16 vCPUs (Intel Xeon).", "r²SCAN relaxation of the cell, 6 runs (20 atoms): 1,379 to 5,317 s each on 60 vCPUs (Intel Xeon)."]}